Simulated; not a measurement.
{"material": "amorphous Ge₃₇Te₄₈Se₁₅", "family": "selector and phase-change alloys", "design": {"base": "Te", "second": "Se", "second_percent": 15, "third": "Ge", "third_percent": 37, "fourth": null, "fourth_percent": 0}, "nominal_atomic_percent": {"Ge": 37.0, "Se": 15.0, "Te": 48.0}, "method": "One cell of this glass, which learned potentials quenched from the melt and DFT then relaxed. One cell's values scatter about the glass's. The melts were cooled under a load, which was chosen to bring six trial glasses near their measured densities. So fast a quench leaves more disorder than a real glass has, and the composition may really crystallise or unmix. VASP then calculated the cells in r²SCAN+rVV10 at one k-point, without spin. A cell counts as relaxed if no force is over 0.15 eV/Å. A learned potential proposes how the ions follow a strain or a field, and directions in which it slides are pinned. That can leave one cell's modulus a fifth too high. The moduli are Voigt's averages, an upper bound. Neighbours are counted within 0.4 Å of the sum of their covalent radii but not across four-membered rings, and their means are over the atoms. The mean bond length averages each kind of bond's median. The formation energy is from the elements' crystals and molecules, whose runs had their own cutoff and k-meshes, with no correction. The electrons' responses are plain r²SCAN's. The spectrum is of independent electrons on a finer mesh, with the empty bands raised by HSE06's shift. Tauc's line is fitted where α is 100,000 to 400,000 per cm. The index is at 1550 nm, from that spectrum alone. The index leaves out the defects' absorption, below the Tauc gap or under 0.25 eV in r²SCAN. A nearly gapless cell's index can be a fifth from the others'.", "check_against_measurements": {"summary": "Against measurements on chalcogenide films and glasses, this method's mean error, and its root-mean-square error in a change, were: density 3% low and 4% (32 cases, and 1 with no value); Young's modulus 14% low and 20% (32 cases); index 7% high and 11% (18 cases); dielectric constant κ 4% high and 24% (8 cases, and 2 with no value); Tauc gap 22% low and 29% (27 cases). Over amorphous materials of all sorts, they were 1% high and 2% for 50 bond lengths, and 1% high and 13% for 53 coordination numbers. Between like materials the Tauc gap did no better than predicting no change. There were too few cases to judge dielectric constant κ. No formation energy or thermal conductivity was compared.", "properties": {"density": {"bar": "met", "least_change_taken_as_resolved": "10%"}, "Young's modulus": {"bar": "missed, with an error in a change of 20%, against a bar of 13% and 44% for predicting no change", "least_change_taken_as_resolved": "22%"}, "refractive index": {"bar": "missed, with an error in a change of 11%, against a bar of 3.5% and 22% for predicting no change", "least_change_taken_as_resolved": "13%"}, "mean bond length": {"bar": "missed, with an error in a change of 2.7% among films, against a bar of 2% and 22% for predicting no change", "least_change_taken_as_resolved": "4%"}, "mean coordination number": {"bar": "missed, with an error in a change of 13% (15% among films), against a bar of 10% and 69% for predicting no change", "least_change_taken_as_resolved": "17%"}}, "failed": {"Tauc gap, between like materials": "an error in a change of 29%, against a bar of 9% and 24% for predicting no change"}}, "atoms_in_the_cell": {"Ge": 37, "Se": 15, "Te": 48}, "density_g_per_cm3": 5.114, "youngs_modulus_gpa": 22.005, "mean_coordination": 2.76, "mean_bond_length_angstrom": 2.589, "formation_energy_ev_per_atom": 0.004, "bulk_modulus_gpa": 18.584, "shear_modulus_gpa": 8.446, "failures": [], "structure_from_the_learned_potential": {"cubic_cell_side_angstrom": 14.735, "positions_angstrom": {"Ge": [[9.756, 8.542, 6.402], [7.512, 13.648, 7.773], [12.316, 2.03, 5.223], [4.258, 3.551, 6.227], [0.978, 13.789, 10.337], [3.867, 6.036, 8.952], [6.583, 7.858, 8.823], [13.555, 1.677, 9.116], [0.05, 5.444, 2.409], [4.843, 10.477, 0.91], [12.533, 5.578, 9.933], [13.55, 11.107, 11.043], [10.426, 12.973, 1.145], [13.83, 8.751, 7.686], [5.994, 6.684, 1.398], [0.661, 8.304, 4.1], [0.206, 5.05, 9.264], [9.363, 7.078, 2.804], [8.533, 9.352, 2.179], [6.254, 14.484, 11.408], [2.038, 13.255, 2.043], [11.269, 2.073, 9.98], [13.354, 3.578, 1.749], [6.022, 0.91, 7.946], [9.607, 11.122, 3.512], [7.985, 7.221, 11.836], [10.973, 3.95, 2.118], [2.067, 9.011, 10.765], [1.778, 11.084, 5.929], [1.405, 10.414, 13.86], [9.911, 14.41, 7.438], [8.67, 10.102, 14.518], [3.774, 0.072, 5.0], [11.492, 7.927, 8.113], [3.134, 2.411, 0.501], [6.208, 2.019, 14.2], [11.323, 13.445, 9.315]], "Se": [[10.081, 11.887, 13.798], [11.362, 11.142, 9.96], [10.958, 7.665, 4.498], [6.42, 2.434, 6.19], [0.774, 7.05, 7.892], [2.724, 9.476, 4.327], [11.644, 5.621, 7.663], [6.192, 5.688, 9.705], [14.108, 13.103, 12.104], [9.566, 8.227, 13.483], [2.838, 11.061, 12.074], [8.174, 9.003, 10.088], [11.738, 11.503, 2.508], [10.709, 6.088, 1.111], [5.201, 2.112, 1.645]], "Te": [[2.983, 3.113, 8.442], [10.714, 0.042, 11.412], [4.573, 12.918, 1.761], [11.537, 7.884, 10.706], [7.357, 7.396, 6.344], [14.098, 3.085, 14.039], [6.058, 9.259, 2.934], [4.375, 6.134, 6.257], [6.344, 10.821, 13.452], [9.969, 11.161, 6.115], [14.036, 9.181, 12.79], [10.431, 3.746, 4.642], [2.832, 2.506, 4.335], [11.289, 14.332, 5.231], [11.742, 0.342, 0.399], [1.305, 0.555, 0.535], [0.675, 1.732, 10.903], [6.604, 2.035, 10.215], [5.601, 8.061, 12.808], [2.849, 8.833, 0.627], [14.394, 7.919, 1.691], [14.156, 5.796, 13.125], [9.694, 2.195, 0.613], [2.229, 4.968, 0.833], [14.157, 2.941, 6.954], [13.703, 13.943, 8.276], [7.621, 4.111, 13.547], [3.865, 5.891, 2.845], [7.272, 12.484, 10.094], [1.334, 13.515, 4.577], [14.05, 1.647, 3.285], [1.697, 5.673, 11.475], [4.118, 12.009, 7.359], [7.486, 14.559, 13.714], [6.626, 11.83, 6.154], [0.162, 11.843, 0.949], [10.984, 4.124, 11.437], [7.464, 5.405, 3.321], [4.007, 2.354, 12.653], [13.714, 9.899, 5.314], [5.072, 5.243, 13.533], [3.428, 0.263, 7.783], [0.557, 5.805, 4.914], [8.274, 13.195, 2.613], [0.484, 10.659, 9.019], [3.751, 14.232, 12.206], [4.061, 8.798, 8.75], [9.773, 2.239, 7.872]]}}, "structure_relaxed_by_dft": {"cubic_cell_side_angstrom": 14.807, "positions_angstrom": {"Ge": [[9.759, 8.5, 6.468], [7.533, 13.601, 7.774], [12.315, 1.968, 5.178], [4.303, 3.49, 6.163], [1.069, 14.018, 10.477], [3.845, 6.177, 9.005], [6.637, 7.851, 8.949], [13.645, 1.729, 9.058], [0.068, 5.472, 2.555], [4.802, 10.527, 0.953], [12.785, 5.582, 9.896], [13.684, 11.287, 11.102], [10.43, 13.047, 1.186], [13.859, 8.987, 7.781], [6.049, 6.599, 1.404], [0.687, 8.383, 4.197], [0.443, 5.209, 9.28], [9.402, 7.076, 2.849], [8.565, 9.349, 2.225], [6.124, 14.555, 11.404], [1.991, 13.3, 2.088], [11.363, 2.103, 9.961], [13.438, 3.614, 1.795], [6.05, 0.802, 7.87], [9.655, 11.122, 3.553], [8.045, 7.248, 11.98], [11.037, 3.94, 2.11], [2.056, 9.106, 10.803], [1.763, 11.196, 5.936], [1.382, 10.483, 13.919], [9.955, 14.402, 7.485], [8.756, 10.106, 14.64], [3.685, 14.759, 5.034], [11.573, 7.953, 8.155], [3.204, 2.398, 0.808], [6.274, 2.064, 14.276], [11.414, 13.51, 9.356]], "Se": [[10.07, 11.962, 13.912], [11.464, 11.244, 10.08], [10.996, 7.73, 4.52], [6.458, 2.345, 6.121], [0.779, 7.334, 7.867], [2.763, 9.528, 4.461], [11.949, 5.687, 7.598], [6.134, 5.718, 9.851], [14.264, 13.258, 12.224], [9.683, 8.282, 13.548], [2.865, 11.095, 12.166], [8.298, 8.971, 10.151], [11.746, 11.493, 2.471], [10.735, 6.097, 1.132], [5.379, 2.138, 1.724]], "Te": [[2.932, 3.011, 8.324], [10.831, 0.083, 11.442], [4.543, 12.942, 1.949], [11.712, 7.844, 10.76], [7.326, 7.36, 6.438], [14.154, 3.197, 14.116], [6.058, 9.226, 2.912], [4.373, 6.095, 6.286], [6.43, 10.841, 13.617], [9.984, 11.149, 6.151], [14.023, 9.346, 12.869], [10.326, 3.599, 4.579], [2.819, 2.521, 4.257], [11.351, 14.309, 5.279], [11.738, 0.32, 0.349], [1.383, 0.531, 0.572], [0.695, 1.919, 10.845], [6.627, 1.949, 10.126], [5.67, 8.15, 13.016], [2.759, 8.888, 0.696], [14.498, 7.927, 1.774], [14.208, 5.889, 13.266], [9.814, 2.284, 0.421], [2.244, 4.94, 0.872], [14.307, 2.721, 6.738], [13.801, 14.014, 8.335], [7.628, 4.156, 13.45], [3.831, 5.979, 2.861], [7.015, 12.476, 10.099], [1.183, 13.616, 4.572], [14.077, 1.571, 3.23], [1.652, 5.857, 11.623], [4.137, 12.131, 6.953], [7.521, 14.706, 13.622], [6.813, 11.695, 6.139], [0.13, 11.96, 0.879], [11.048, 4.209, 11.323], [7.554, 5.374, 3.415], [3.974, 2.42, 12.904], [13.757, 9.96, 5.324], [5.058, 5.262, 13.674], [3.407, 0.25, 7.826], [0.463, 5.909, 5.084], [8.306, 13.214, 2.695], [0.536, 10.865, 9.087], [3.634, 14.388, 12.386], [4.165, 8.906, 8.863], [9.859, 2.197, 7.847]]}}, "run_times": ["melt and quench on a learned NEP in LAMMPS, and an anneal on PET-MAD-S 1.6, 6 runs (100 atoms): 685 to 817 s each on 4 vCPUs (Intel Xeon).", "r²SCAN+rVV10 relaxation in VASP, 6 runs (100 atoms): 438 to 1,499 s each on 16 vCPUs (AMD EPYC, Intel Xeon).", "r²SCAN response to a field in VASP, 4 runs (100 atoms): 1,495 to 4,626 s each on 16 vCPUs (AMD EPYC, Intel Xeon).", "r²SCAN+rVV10 force constants in VASP, 4 runs (100 atoms): 419 to 630 s each on 16 vCPUs (AMD EPYC, Intel Xeon).", "r²SCAN+rVV10 elastic constants in VASP, 6 runs (100 atoms): 762 to 1,720 s each on 16 vCPUs (AMD EPYC).", "HSE06 levels in VASP, 4 runs (100 atoms): 165 to 248 s each on 16 vCPUs (AMD EPYC).", "r²SCAN optical spectrum in VASP, 4 runs (100 atoms): 334 to 743 s each on 16 vCPUs (AMD EPYC, Intel Xeon)."]}